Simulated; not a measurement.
{"formula": "PbIrBr6", "space_group": "C2/m", "property": "plasma frequency and Fermi velocity", "method": {"name": "r²SCAN+rVV10", "program": "The DFT code and BoltzTraP2 26.3.1", "known_error": "In our tests on 28 metals, its plasma frequencies missed the measured ones by 13% in the median and were mostly too high, most of all in the magnets Fe and FeSn, at 1.7 and 2.6 times the measured."}, "notes": ["BoltzTraP2 interpolated the bands from 611 irreducible k-points. The sums over the Fermi surface are at 300 K, without spin–orbit coupling. The plasma frequency is Drude's, unscreened. All electrons are taken to have one mean free path λ, which isn't calculated. Correlations that make electrons heavier are left out."], "caution": "The crystal's structure or ground state is in some doubt; see the notes after the results.", "values": {"plasma_frequency_eV": 1.4, "rms_fermi_velocity_1e5_m_per_s": 2.23, "resistivity_times_mean_free_path_1e-16_ohm_m2": 59.2, "lowest_plasma_frequency_eV": 0.59, "highest_plasma_frequency_eV": 2.14, "resistivity_times_mean_free_path_along_best_axis_1e-16_ohm_m2": 26.8, "resistivity_times_mean_free_path_along_worst_axis_1e-16_ohm_m2": 270}, "structure": {"cell": {"a": 8.286, "b": 9.689, "c": 7.316, "beta": 116.34}, "sites": [["Pb", "2a", 0, 0, 0], ["Ir", "2c", 0, 0, 0.5], ["Br", "4i", 0.2724, 0, 0.4423], ["Br", "8j", 0.1309, 0.1801, 0.7664]], "relaxed_in": "r²SCAN+rVV10", "starting_structure": "a calculated one from the Alexandria database"}, "ground_state": {"method": "r²SCAN+rVV10", "program": "dft", "energy_above_hull_meV_per_atom": 80, "magnetic_order": "none"}, "notes_on_the_results": {"notes": ["The plasma frequency is 2.14 eV at 4° from c, 0.97 along b and 0.59 at 4° from the normal to the bc plane, with a root mean square of 1.40. On their own k-mesh, these sums have 0.50 states per eV and atom at the Fermi level.", "The resistivity times λ is 26.8 × 10⁻¹⁶ Ω m² at 2° from c, 104 along b and 270 at 2° from the normal to the bc plane, with a harmonic mean of 59.2.", "The remaining notes are on the crystal's structure and ground state.", "In our runs, under 1% of the halogen-rich crystals that began from a measured structure were metals without moments. So the real crystal may distort, split its valences or take moments, and have a gap, though HSE06 seldom opened one in such a metal's own structure."]}, "run_times": {"this_property": ["r²SCAN+rVV10 single point with band energies, 5 runs (8 atoms, 160 k-points): from 10 s (bands at 238 k-points) to 15 s (bands at 320 k-points) on 16 vCPUs (Intel Xeon), summing to 63 s.", "BoltzTraP2, band interpolation and Boltzmann transport, 3 runs (8 atoms, 3 bands): from 2 s (93 irreducible k-points) to 2 s (611 irreducible k-points) on 4 vCPUs (AMD EPYC), summing to 6 s.", "Together these used 17 vCPU-minutes."]}}